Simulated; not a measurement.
{"formula": "CaLa2Rh2", "space_group": "P4/mbm", "property": "relaxed structure and formation energy", "method": {"name": "r²SCAN", "program": "dft", "known_error": "On alloys and other crystals with few anions or none in our tests, it missed measured formation enthalpies by 0.05 eV per atom and volumes by 1.5% on average. Its competing phases and elements may have used any of our builds. Put on one zero, their energies agreed within 0.13 meV per atom in nine of ten, but about one magnetic run in fifty ended in another state."}, "notes": ["A learned potential took the relaxation's first steps, and DFT finished it. No distortion of lower symmetry was looked for, except any that an order of spins or orbitals brings, so the crystal may be unstable against one.", "The hull is built from a list of measured and predicted phases of these elements, in the same method. Most of those were relaxed by a learned potential and then loosely by DFT, which in a few left the potential's cell as it was.", "In our tests the cohesive energies of 22 transition metals missed by 0.4 eV per atom on average, and a compound carries its elements' errors in proportion.", "The states at the Fermi level are averaged over about 0.1 eV.", "The formation energy is relative to fcc Ca, double hcp La and fcc Rh.", "Our list of phases has no other structure of this formula, so none was compared."], "values": {"formation_energy_eV_per_atom": -0.581, "energy_above_hull_meV_per_atom": 70, "cohesive_energy_eV_per_atom": 4.75, "band_gap_eV": 0.0, "states_at_fermi_level_per_eV_per_atom": 0.47, "unenhanced_sommerfeld_coefficient_mJ_per_K2_per_mol_of_atoms": 1.12, "density_g_per_cm3": 6.87, "volume_Å3_per_atom": 25.3, "magnetic_order": "none", "dimensions_of_bonding": 3, "is_polar": false, "nearest_neighbours_Å": {"La–Rh": 3.01, "Ca–Rh": 3.08}, "neighbours": {"Ca": "4 Rh at 3.08 Å, 8 La at 3.62 Å and 2 Ca at 3.92 Å", "La": "6 Rh (2 at 3.01 and 4 at 3.10 Å), 3 La (1 at 3.52 and 2 at 3.92 Å) and 4 Ca at 3.62 Å", "Rh": "6 La (2 at 3.01 and 4 at 3.10 Å), 2 Ca at 3.08 Å and 1 Rh at 3.28 Å"}, "lowest_mixture_of_other_formulas": [{"formula": "LaRh", "space_group": "P6_3/mmc", "share_of_atoms": 0.6, "formation_energy_eV_per_atom": -0.812, "structure_is_from": "Alexandria"}, {"formula": "Ca2LaRh", "space_group": "Cmcm", "share_of_atoms": 0.4, "formation_energy_eV_per_atom": -0.41, "structure_is_from": "Alexandria"}], "energy_above_that_mixture_meV_per_atom": 70}, "structure": {"cell": {"a": 8.037, "c": 3.917}, "sites": [["Ca", "2a", 0, 0, 0], ["La", "4h", 0.1549, 0.6549, 0.5], ["Rh", "4g", 0.3555, 0.8555, 0]], "relaxed_in": "r²SCAN", "before_relaxation": {"source": "a calculated one from the Alexandria database", "space_group": "P4/mbm", "cell": {"a": 8.072, "c": 3.916}, "sites": [["Ca", "2a", 0, 0, 0], ["La", "4h", 0.1545, 0.6545, 0.5], ["Rh", "4g", 0.3569, 0.8569, 0]]}}, "notes_on_the_results": {"notes": ["No lower state came from starting with parallel spins."]}, "run_times": {"relaxation_and_ground_state": ["The learned potential PET-MAD, first guess at the structure, which DFT may not use (10 atoms): 11 s on 4 vCPUs (AMD EPYC).", "r²SCAN single point, 5 runs (10 atoms): from 10 s (126 k-points, light settings) to 27 s (126 k-points, spin-polarised, light settings) on 4 vCPUs (AMD EPYC), summing to 90 s.", "r²SCAN relaxation (10 atoms, 160 k-points, 6 steps): 11 s on 16 vCPUs (AMD EPYC).", "r²SCAN single point with band energies (10 atoms, 180 k-points, bands at 109 k-points): 13 s on 16 vCPUs (AMD EPYC).", "Together these used 13 vCPU-minutes."]}}